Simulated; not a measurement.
{"formula": "Cu3(PO4)2", "space_group": "P-1", "property": "band gap", "method": {"name": "HSE06, without phonons or spin–orbit coupling", "program": "dft", "known_error": "In our tests on nine magnetic oxides of copper, HSE06's gap was always wider than the measured one, by 1.4 eV on average."}, "notes": ["Whether the gap is direct is judged in the zone of the magnetic cell, which is twice as large as the crystal's primitive cell and folds its bands.", "Excitations within a partly filled d shell can absorb light far below this gap.", "The remaining notes are on the crystal's structure and ground state.", "r²SCAN can choose the wrong magnetic order, or give one to a crystal that really has none."], "structure": {"cell": {"a": 4.843, "b": 5.362, "c": 6.175, "alpha": 72.96, "beta": 87.22, "gamma": 68.59}, "sites": [["Cu", "1a", 0, 0, 0], ["Cu", "2i", 0.2727, 0.2189, 0.3183], ["P", "2i", 0.359, 0.3443, 0.7802], ["O", "2i", 0.1542, 0.6393, 0.6572], ["O", "2i", 0.2275, 0.2242, 0.0064], ["O", "2i", 0.3318, 0.661, 0.1682], ["O", "2i", 0.3759, 0.1411, 0.6377]], "relaxed_in": "r²SCAN", "starting_structure": "a calculated one from the Materials Project"}, "values": {"band_gap_eV": 3.76, "gap_type": "indirect", "least_direct_gap_eV": 3.8, "sizes_of_the_largest_moments_within_atomic_spheres_μB": {"Cu": 0.79}}, "measured": ["Measured: ordered moment 0.68 μB (for Cu)."], "ground_state": {"method": "r²SCAN", "program": "dft", "energy_above_hull_meV_per_atom": 0, "band_gap_eV": 1.24, "magnetic_order": "antiferromagnetic"}, "run_times": {"this_property": ["HSE06 single point with band energies (26 atoms, 30 k-points, bands at 5 k-points, spin-polarised): 12 min on 16 vCPUs (AMD EPYC)."]}}